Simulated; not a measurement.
{"formula": "Rb2Yb2SbAs", "space_group": "P4mm", "property": "a calculation that gave no result", "of": {"calculation": "an absorption spectrum with spin–orbit coupling", "settings": {"gap": "HSE06", "wavelength": 589, "thickness": 500}}, "method": {"name": "an absorption spectrum with spin–orbit coupling, for the crystal as relaxed in r²SCAN+rVV10", "program": "dft"}, "notes": ["The remaining notes are on the crystal's structure and ground state.", "r²SCAN binds trivalent Yb too weakly, by about 0.6 eV for each Yb atom beyond its usual error, and divalent YbCl₂ by 0.4, in our tests against measurement. It also puts Yb's filled 4f levels too high, which narrows the gap of a compound of divalent Yb or closes it.", "The ground state's two gaps alone don't show whether spin–orbit coupling has inverted the bands.", "With spin–orbit coupling a gap in r²SCAN+rVV10 is usually too narrow, unless the bands are inverted, so it needn't be nearer the real one than the gap without."], "caution": "The crystal's structure or ground state is in some doubt; see the notes after the results.", "structure": {"cell": {"a": 5.141, "c": 8.29}, "sites": [["Rb", "1a", 0, 0, 0], ["Rb", "1b", 0.5, 0.5, 0.2603], ["Yb", "2c", 0.5, 0, 0.6464], ["Sb", "1a", 0, 0, 0.4351], ["As", "1b", 0.5, 0.5, 0.817]], "relaxed_in": "r²SCAN+rVV10", "starting_structure": "a calculated one from the Open Quantum Materials Database"}, "ground_state": {"method": "r²SCAN+rVV10", "program": "dft", "energy_above_hull_meV_per_atom": 64, "magnetic_order": "none"}, "notes_on_the_results": {"notes": ["With spin–orbit coupling r²SCAN's bands have no gap, against 0.22 eV without it, and a metal's spectrum with the coupling hasn't been set up here.", "The remaining notes are on the crystal's structure and ground state.", "In r²SCAN+rVV10, a gap as narrow as this crystal's is often half the real one, or less."]}, "run_times": {"this_calculation": ["r²SCAN single point, 2 runs (6 atoms): 15 s (75 k-points) and 17 s (192 k-points) on 4 vCPUs (Intel Xeon).", "r²SCAN single point with band energies, 2 runs (6 atoms, 100 k-points): 26 s (bands at 28 k-points) and 37 s (bands at 66 k-points) on 4 vCPUs (Intel Xeon).", "r²SCAN+SOC single point with band energies (6 atoms, 64 k-points, with a search for the band edges over many further k-points): 21 s on 16 vCPUs (Intel Xeon).", "Together these used 12 vCPU-minutes."]}}